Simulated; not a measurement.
{"material": "amorphous Ti₇₆Zn₁₇Ta₇ oxide", "family": "optical oxide films and glasses", "design": {"base": "Ti", "second": "Zn", "second_percent": 17, "third": "Ta", "third_percent": 7, "fourth": null, "fourth_percent": 0}, "nominal_atomic_percent": {"O": 65.1, "Ta": 2.44, "Ti": 26.53, "Zn": 5.93}, "method": "One cell of this glass, which learned potentials quenched from the melt and DFT then relaxed. One cell's values scatter about the glass's. Springs kept the hot anions from pairing. So fast a quench leaves more disorder than a real glass has, and the composition may really crystallise or unmix. VASP then calculated the cells in r²SCAN+rVV10 at one k-point, without spin. A cell counts as relaxed if no force is over 0.15 eV/Å. A learned potential proposes how the ions follow a strain or a field, and directions in which it slides are pinned. That can leave one cell's modulus a fifth too high. The moduli are Voigt's averages, an upper bound. Neighbours are counted within 1.32 times the cation's usual distance to its three nearest anions, and their means are over the cations. The mean bond length averages each kind of bond's median. The formation energy is from the elements' crystals and molecules, whose runs had their own cutoff and k-meshes, with no correction. The electrons' responses are plain r²SCAN's. The spectrum is of independent electrons on a finer mesh, with the empty bands raised by HSE06's shift. Tauc's line is fitted where α is 30,000 to 200,000 per cm, and no gap is given where it ends well below the cells' lowest transitions. The index is at 633 nm, from ε∞ in a finite field, with that spectrum's dispersion.", "check_against_measurements": {"summary": "Against measurements on dense films and bulk glasses of oxides and oxynitrides, this method's mean error, and its root-mean-square error in a change, were: density 1% low and 5% (45 cases); Young's modulus 18% low and 21% (29 cases); index 1% high and 3% (34 cases); dielectric constant κ 3% low and 37% (76 cases); Tauc gap 13% low and 23% (31 cases, and 1 with no value). Over amorphous materials of all sorts, they were 1% high and 2% for 50 bond lengths, and 1% high and 13% for 53 coordination numbers. No formation energy or thermal conductivity was compared.", "properties": {"density": {"bar": "met", "least_change_taken_as_resolved": "12%"}, "Young's modulus": {"bar": "missed, with an error in a change of 21% (23% among films), against a bar of 11% and 64% for predicting no change", "least_change_taken_as_resolved": "26%"}, "refractive index": {"bar": "missed, with an error in a change of 4.1% among films, against a bar of 3.5% and 19% for predicting no change", "least_change_taken_as_resolved": "7%"}, "dielectric constant κ": {"bar": "missed, with an error in a change of 37% (45% among films), against a bar of 15% and 90% for predicting no change", "least_change_taken_as_resolved": "57%"}, "Tauc gap": {"bar": "missed, with an error in a change of 23%, against a bar of 9% and 39% for predicting no change", "least_change_taken_as_resolved": "26%"}, "mean bond length": {"bar": "missed, with an error in a change of 2.7% among films, against a bar of 2% and 22% for predicting no change", "least_change_taken_as_resolved": "4%"}, "mean coordination number": {"bar": "missed, with an error in a change of 13% (15% among films), against a bar of 10% and 69% for predicting no change", "least_change_taken_as_resolved": "17%"}}}, "atoms_in_the_cell": {"O": 65, "Ta": 4, "Ti": 25, "Zn": 5}, "density_g_per_cm3": 4.993, "youngs_modulus_gpa": 132.493, "mean_coordination": 5.912, "mean_bond_length_angstrom": 1.98, "formation_energy_ev_per_atom": -3.086, "static_dielectric_constant": 31.48, "refractive_index": 2.401, "tauc_gap_ev": 4.012, "bulk_modulus_gpa": 125.614, "shear_modulus_gpa": 50.027, "electronic_dielectric_constant": 5.428, "hse06_gap_between_levels_at_gamma_ev": 4.11, "failures": [], "structure_from_the_learned_potential": {"cubic_cell_side_angstrom": 10.317, "positions_angstrom": {"O": [[9.735, 6.485, 9.211], [2.593, 8.75, 9.484], [9.373, 1.241, 8.802], [7.76, 3.051, 2.088], [9.869, 7.294, 2.862], [3.451, 9.829, 2.401], [2.25, 5.005, 3.177], [6.652, 10.005, 1.738], [2.997, 4.59, 6.063], [8.153, 8.583, 10.045], [2.167, 3.997, 0.455], [7.362, 7.842, 4.736], [10.026, 9.04, 8.347], [0.78, 0.011, 2.528], [9.296, 0.367, 6.542], [4.855, 8.533, 6.039], [1.578, 0.697, 7.456], [6.843, 5.89, 7.894], [8.846, 0.996, 1.168], [3.991, 6.56, 7.701], [1.881, 6.07, 8.864], [0.428, 8.183, 0.585], [5.242, 7.292, 0.762], [3.74, 2.407, 9.028], [5.463, 5.495, 5.742], [6.989, 0.485, 9.623], [0.299, 2.79, 2.082], [1.968, 7.97, 3.216], [7.539, 7.643, 2.298], [7.527, 8.432, 7.407], [9.945, 8.144, 5.353], [1.399, 9.895, 5.033], [6.896, 3.156, 5.053], [4.511, 3.685, 3.944], [5.893, 2.541, 0.036], [6.971, 0.39, 4.809], [0.881, 3.366, 8.474], [2.745, 6.753, 0.937], [4.404, 5.139, 9.721], [8.918, 9.836, 3.476], [9.507, 3.679, 10.277], [5.257, 9.441, 3.885], [2.333, 1.992, 3.613], [4.35, 0.498, 7.463], [1.682, 0.83, 10.25], [5.414, 4.514, 1.688], [8.785, 3.161, 6.763], [3.567, 2.375, 1.611], [4.508, 0.228, 9.956], [7.035, 5.362, 3.439], [8.383, 5.546, 5.832], [1.56, 7.954, 7.212], [6.828, 0.744, 7.215], [4.653, 6.787, 3.318], [0.848, 2.77, 5.837], [4.109, 1.02, 5.0], [7.927, 5.689, 0.923], [0.213, 5.564, 1.167], [5.293, 8.15, 8.86], [0.59, 5.475, 6.283], [5.97, 3.188, 7.696], [5.782, 1.781, 2.688], [9.612, 4.783, 3.651], [2.996, 6.939, 5.234], [9.229, 2.072, 4.34]], "Ta": [[5.543, 1.509, 8.637], [6.75, 4.47, 6.576], [8.256, 9.911, 8.384], [9.917, 4.181, 5.425]], "Ti": [[5.354, 10.29, 5.835], [6.189, 3.555, 3.267], [0.93, 7.779, 9.08], [0.481, 9.286, 6.487], [6.985, 1.424, 1.185], [8.998, 7.38, 0.756], [3.908, 6.849, 9.682], [9.734, 1.138, 2.747], [8.35, 6.586, 3.985], [0.301, 8.857, 3.733], [8.08, 1.572, 5.623], [6.174, 6.148, 1.812], [2.078, 3.274, 2.37], [0.794, 4.704, 9.746], [7.104, 9.207, 3.44], [2.908, 0.322, 9.038], [4.156, 3.486, 0.13], [3.823, 8.182, 3.972], [0.196, 1.998, 7.527], [2.339, 6.17, 6.817], [3.823, 5.218, 4.63], [5.643, 7.372, 7.323], [9.05, 4.299, 1.591], [3.992, 1.089, 3.044], [1.543, 6.474, 2.153]], "Zn": [[2.239, 1.371, 5.521], [8.616, 6.737, 7.646], [5.861, 9.09, 0.209], [1.974, 9.531, 1.145], [0.033, 1.821, 0.075]]}}, "structure_relaxed_by_dft": {"cubic_cell_side_angstrom": 10.302, "positions_angstrom": {"O": [[9.732, 6.482, 9.176], [2.617, 8.708, 9.464], [9.359, 1.258, 8.778], [7.741, 3.057, 2.086], [9.84, 7.293, 2.845], [3.436, 9.784, 2.391], [2.251, 4.99, 3.183], [6.636, 9.994, 1.735], [2.997, 4.575, 6.068], [8.157, 8.585, 10.031], [2.159, 3.992, 0.471], [7.309, 7.84, 4.727], [10.034, 9.053, 8.34], [0.768, 10.3, 2.524], [9.292, 0.374, 6.518], [4.869, 8.502, 6.017], [1.585, 0.692, 7.433], [6.854, 5.879, 7.889], [8.828, 0.995, 1.181], [3.981, 6.571, 7.681], [1.889, 6.061, 8.846], [0.437, 8.176, 0.58], [5.227, 7.291, 0.762], [3.726, 2.404, 8.998], [5.454, 5.498, 5.739], [6.976, 0.485, 9.608], [0.313, 2.783, 2.093], [1.953, 7.947, 3.208], [7.514, 7.643, 2.3], [7.535, 8.431, 7.384], [9.909, 8.119, 5.344], [1.402, 9.866, 5.019], [6.879, 3.157, 5.045], [4.482, 3.682, 3.923], [5.874, 2.535, 0.04], [6.953, 0.393, 4.8], [0.889, 3.375, 8.447], [2.737, 6.723, 0.931], [4.379, 5.133, 9.701], [8.896, 9.826, 3.481], [9.514, 3.661, 10.28], [5.225, 9.458, 3.878], [2.337, 1.944, 3.611], [4.353, 0.451, 7.47], [1.666, 0.805, 10.218], [5.401, 4.513, 1.686], [8.768, 3.166, 6.75], [3.565, 2.35, 1.609], [4.498, 0.227, 9.965], [7.019, 5.359, 3.438], [8.368, 5.54, 5.798], [1.547, 7.931, 7.2], [6.825, 0.749, 7.205], [4.651, 6.776, 3.308], [0.856, 2.769, 5.821], [4.115, 1.038, 5.01], [7.919, 5.687, 0.935], [0.197, 5.586, 1.142], [5.308, 8.126, 8.847], [0.586, 5.468, 6.269], [5.961, 3.176, 7.689], [5.777, 1.782, 2.693], [9.598, 4.774, 3.62], [2.986, 6.928, 5.225], [9.207, 2.088, 4.339]], "Ta": [[5.535, 1.507, 8.619], [6.746, 4.46, 6.576], [8.251, 9.895, 8.381], [9.901, 4.166, 5.398]], "Ti": [[5.35, 10.265, 5.829], [6.174, 3.56, 3.268], [0.919, 7.764, 9.063], [0.479, 9.257, 6.471], [6.96, 1.442, 1.187], [8.985, 7.368, 0.777], [3.896, 6.864, 9.656], [9.722, 1.151, 2.753], [8.323, 6.597, 3.983], [0.298, 8.848, 3.722], [8.064, 1.566, 5.628], [6.141, 6.151, 1.824], [2.101, 3.25, 2.385], [0.797, 4.696, 9.725], [7.083, 9.214, 3.428], [2.918, 0.294, 9.027], [4.129, 3.492, 0.119], [3.806, 8.167, 3.963], [0.214, 1.992, 7.515], [2.325, 6.144, 6.816], [3.819, 5.217, 4.634], [5.641, 7.34, 7.301], [9.045, 4.308, 1.604], [4.0, 1.057, 3.043], [1.545, 6.447, 2.154]], "Zn": [[2.258, 1.376, 5.538], [8.623, 6.738, 7.594], [5.854, 9.08, 0.211], [1.962, 9.506, 1.135], [0.022, 1.802, 0.084]]}}, "run_times": ["melt and quench on the learned potential PET-MAD-S 1.6 (with VASP's single points, to correct its pressure), 6 runs (97 to 100 atoms): 7,548 to 9,998 s each on 4 vCPUs (AMD EPYC).", "r²SCAN+rVV10 relaxation in VASP, 6 runs (97 to 100 atoms): 497 to 12,044 s each on 16 vCPUs (AMD EPYC, Intel Xeon).", "r²SCAN response to a field in VASP, 4 runs (97 to 100 atoms): 826 to 1,899 s each on 16 vCPUs (AMD EPYC, Intel Xeon).", "r²SCAN+rVV10 force constants in VASP, 4 runs (97 to 100 atoms): 1,111 to 2,341 s each on 16 vCPUs (AMD EPYC, Intel Xeon).", "r²SCAN+rVV10 elastic constants in VASP, 6 runs (97 to 100 atoms): 3,684 to 6,955 s each on 16 vCPUs (AMD EPYC, Intel Xeon).", "HSE06 levels in VASP, 4 runs (97 to 100 atoms): 186 to 311 s each on 16 vCPUs (AMD EPYC, Intel Xeon).", "r²SCAN optical spectrum in VASP, 4 runs (97 to 100 atoms): 542 to 952 s each on 16 vCPUs (AMD EPYC, Intel Xeon)."]}